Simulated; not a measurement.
{"material": "Im-3m Cs(111) on I4/mmm Pa(110)", "family": "joints between two conductors", "design": {"substrate": "Pa", "film": "Cs", "fit": 1}, "method": "One abrupt interface between two stoichiometric slabs in vacuum, at 0 K, with the film strained to the substrate. Indices are on the axes of each space group's standard setting. Each crystal was relaxed beforehand in r²SCAN+rVV10 in VASP. The learned potential PET-MAD ranked its faces and endings, and with D3 chose the arrangement, and but for magnetic metals and some other magnets set the film's thinning and inner displacements and each slab's far face, which DFT holds as they are. r²SCAN+rVV10 in our DFT code (PAW, 480 eV, dipole correction) relaxed up to 6 Å on each side of the interface, and the same atoms of each slab alone, for up to three pairs of endings. The values are those of the pair with the highest work of separation less the cost of its two cuts, which is the potential's less what the bare slabs gain in DFT.", "check_against_measurements": {"summary": "The works were compared with published values for 30 pairs. The 6 pairs of solid elements, whose values rest on estimated surface energies, were 0.27 J/m² off (root mean square), but the 24 of a metal on a carbide, nitride or boride, mostly measured as liquid drops and then raised by 28% (the median by which the solid metals' calculated surface energies exceed their liquids' measured surface tensions), were 1.3 J/m² too high on average, and their differences hardly beat predicting none (1.15 against 1.26 J/m²). The work functions of 41 faces, nearly all of elements, were 0.31 eV off, and 0.11 eV too low on average. Works between other compounds, and the distance, are unchecked. About a fifth of the library was added after this comparison: most of its magnets, ordered alloys and semimetals, every crystal of over 24 atoms, and those with Pr, Nd or a noble gas.", "properties": {"work of separation": {"bar": "missed, with an error in a change of 1.18 J/m², against a bar of 0.45 and 1.44 for predicting no change", "least_change_taken_as_resolved": "1.45 J/m²"}, "contact potential": {"bar": "missed, with an error in a change of 0.41 eV, against a bar of 0.30 and 0.82 for predicting no change", "least_change_taken_as_resolved": "0.45 eV"}}}, "warnings": ["Nothing tests how far the two crystals would react in time, or whether this interface could be grown. Other faces, endings or oxygen contents can give very different values."], "caution": "Some of these results are doubtful; see the notes after them.", "substrate": {"formula": "Pa", "space_group": "I4/mmm", "lattice_lengths_A": [3.911, 3.911, 3.18], "face": "(110)", "cells_in_the_ending": 1, "outer_planes_before_relaxing": "Pa, Pa at 2.8 Å", "bare_work_function_eV": 3.67}, "film": {"formula": "Cs", "space_group": "Im-3m", "lattice_lengths_A": [6.161, 6.161, 6.161], "face": "(111)", "cells_in_the_ending": 1, "outer_planes_before_relaxing": "Cs, Cs at 1.8 Å", "note": "The lattice lengths are the unstrained crystal's, and the bare levels the strained film's.", "bare_work_function_eV": 2.03}, "fit": "1 cell of Cs(111) on 7 of Pa(110), with [1-10] along [1-1-5], in 61.6 Å² and 42 atoms; the film is strained by −3.0% and −3.4% in the plane and +3.7% along its normal", "values": {"work_of_separation_J_per_m2": 0.68, "shortest_distance_across_A": 3.84, "contact_potential_eV": -1.64}, "standard_errors": {}, "definitions": {"work_of_separation_J_per_m2": "The energy to part the interface into two relaxed slabs, with the film still strained.", "shortest_distance_across_A": "The shortest distance between an atom of the substrate and one of the film.", "contact_potential_eV": "The film's work function less the substrate's, on the bare faces that join."}, "search": ["the learned potential PET-MAD, with D3's dispersion, relaxed 32 placings, and has a work of separation of 0.66 J/m² for this one"], "other_endings": [], "bonding": "shortest distance across 3.84 Å (Cs–Pa, the film's atom first); contacts within 1.17 times their covalent radii and 0.7 Å of both atoms' shortest: Cs–Pa 11.4 per nm² at 3.84–4.28 Å", "structure": {"cell_A": [[-7.951, 2.766, 0.0], [-6.361, -5.531, 0.0], [0.0, 0.0, 38.4]], "symbols": "Pa Pa Pa Pa Pa Pa Pa Pa Pa Pa Pa Pa Pa Pa Pa Pa Pa Pa Pa Pa Pa Pa Pa Pa Pa Pa Pa Pa Pa Pa Pa Pa Pa Pa Pa Cs Cs Cs Cs Cs Cs Cs", "substrate_atoms": 35, "positions_from_the_learned_potential_A": [[-9.54, -0.0, 7.51], [-7.95, -0.01, 10.27], [-9.54, -0.0, 13.03], [-8.58, 0.14, 15.76], [-11.16, -3.0, 18.45], [-7.95, 2.76, 7.51], [-12.72, -2.77, 10.27], [-0.0, -0.0, 13.03], [-13.16, -2.8, 15.8], [-9.81, -0.62, 19.01], [-6.36, -0.0, 7.51], [-4.77, -0.01, 10.27], [-6.36, -0.0, 13.03], [-5.26, -0.15, 15.86], [-7.78, -3.15, 18.88], [-11.13, -2.77, 7.51], [-9.54, -2.77, 10.27], [-11.13, -2.77, 13.03], [-9.84, -2.88, 16.02], [-6.7, -0.28, 18.35], [-3.18, -0.0, 7.51], [-1.59, -0.01, 10.27], [-3.18, -0.0, 13.03], [-2.0, 0.02, 15.68], [-4.84, -2.87, 18.45], [-7.95, -2.77, 7.51], [-6.36, -2.77, 10.27], [-7.95, -2.77, 13.03], [-6.83, -2.71, 15.66], [-3.16, -0.41, 18.5], [-4.77, -2.77, 7.51], [-11.13, -0.01, 10.27], [-4.77, -2.77, 13.03], [-3.56, -3.01, 15.87], [-0.33, -0.23, 18.72], [-10.01, -1.67, 30.89], [-0.48, 0.15, 29.11], [-5.24, -0.76, 27.33], [-10.02, -1.7, 25.42], [-7.82, 0.86, 22.11], [-5.31, -3.15, 22.12], [-3.42, 0.82, 21.95]], "relaxed_positions_A": [[-9.54, -0.0, 7.51], [-7.95, -0.01, 10.27], [-9.54, 0.0, 13.03], [-7.97, 0.03, 15.79], [-11.12, -2.8, 18.48], [-7.95, 2.76, 7.51], [-12.72, -2.77, 10.27], [0.0, 0.0, 13.03], [-12.74, -2.74, 15.79], [-9.55, -0.05, 18.54], [-6.36, -0.0, 7.51], [-4.77, -0.01, 10.27], [-6.36, 0.0, 13.03], [-4.78, 0.03, 15.78], [-7.92, -2.78, 18.49], [-11.13, -2.77, 7.51], [-9.54, -2.77, 10.27], [-11.13, -2.77, 13.03], [-9.55, -2.74, 15.79], [-6.36, -0.04, 18.51], [-3.18, -0.0, 7.51], [-1.59, -0.01, 10.27], [-3.18, 0.0, 13.03], [-1.6, 0.03, 15.78], [-4.76, -2.79, 18.43], [-7.95, -2.77, 7.51], [-6.36, -2.77, 10.27], [-7.95, -2.77, 13.03], [-6.38, -2.74, 15.77], [-3.17, -0.06, 18.48], [-4.77, -2.77, 7.51], [-11.13, -0.01, 10.27], [-4.77, -2.77, 13.03], [-3.19, -2.74, 15.77], [0.0, -0.03, 18.48], [-9.78, -1.28, 31.52], [-0.24, 0.55, 29.74], [-5.01, -0.37, 27.96], [-9.79, -1.3, 26.05], [-7.82, 1.03, 22.3], [-4.89, -2.81, 22.26], [-3.15, 1.55, 22.18]], "largest_force_eV_per_A": 0.057}, "notes_on_the_results": {"warnings": ["The joined cell has rearranged, moving an atom of Cs in Cs by 3.2 Å, and another search could end elsewhere."]}, "run_times": ["structure search with the learned potential PET-MAD and D3 (42 atoms): 77 s on 16 vCPUs (Intel Xeon).", "r²SCAN+rVV10 relaxation of a slab in our DFT code, 5 runs (7 to 42 atoms): 52 to 3,982 s each on 16 vCPUs (Intel Xeon).", "r²SCAN+rVV10 single point of a slab in our DFT code, 3 runs (7 to 42 atoms): 41 to 2,443 s each on 16 vCPUs (Intel Xeon)."]}